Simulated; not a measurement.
{"formula": "ZnPtF6", "space_group": "R-3", "property": "effective masses", "method": {"name": "r²SCAN without spin–orbit coupling or phonons, as the bare bands' conductivity masses, averaged over each edge's carriers at 300 K", "program": "The DFT code and BoltzTraP2 26.3.1"}, "notes": ["A carrier's mass is the harmonic mean over directions.", "The distance to the next band is the least at one k-point, among the states within 0.1 eV of the edge.", "Spin–orbit coupling on its heavy atoms can change the masses markedly.", "Coordinates of k are in the reciprocal axes of the conventional cell.", "The remaining notes are on the crystal's structure and ground state.", "In our tests on compounds of Rh, Ir, Pd, Pt or Au with oxygen or a halogen, the gap in r²SCAN was typically 30 to 50% narrower than HSE06's, which may itself be too wide.", "With spin–orbit coupling a gap in r²SCAN is usually too narrow, so it needn't be nearer the real one than the gap without."], "caution": "Some of these results are doubtful; see the notes after them.", "structure": {"cell": {"a": 4.971, "c": 13.79}, "sites": [["Zn", "3a", 0, 0, 0], ["Pt", "3b", 0, 0, 0.5], ["F", "18f", 0.0084, 0.3556, 0.2488]], "relaxed_in": "r²SCAN", "starting_structure": "a measured one from the Crystallography Open Database"}, "values": {"electron_mass_mₑ": 2.7, "electron_masses_by_direction_mₑ": {"in the ab plane": 3.6, "along c": 1.8}, "electron_density_of_states_mass_mₑ": 6.2, "effective_density_of_conduction_states_at_300_K_per_cm3": 3.9e+20, "conduction_bottom_at": "zone-boundary point k = (0, 0.5, 1)", "distance_to_the_next_conduction_band_eV": 0.44, "hole_mass_mₑ": 3.9, "hole_masses_by_direction_mₑ": {"in the ab plane": 4.7, "along c": 2.9}, "hole_density_of_states_mass_mₑ": 8.3, "effective_density_of_valence_states_at_300_K_per_cm3": 6e+20, "valence_top_at": "zone-boundary point k = (0, 0.5, 1)", "distance_to_the_next_valence_band_eV": 0.15}, "ground_state": {"method": "r²SCAN", "program": "dft", "energy_above_hull_meV_per_atom": 0, "magnetic_order": "none"}, "notes_on_the_results": {"notes": ["With spin–orbit coupling the valence top is at Γ, so the holes' masses may differ from these."], "on_the_method": {"known_error": "We have no test on bands as narrow as its holes', whose masses depend strongly on the functional, and whose real carriers often hop as small polarons."}}, "run_times": {"this_property": ["r²SCAN single point with band energies, 2 runs (8 atoms, 98 k-points): 9 s (bands at 114 k-points) and 16 s (bands at 262 k-points) on 4 vCPUs (AMD EPYC).", "r²SCAN single point with band energies, 2 runs (8 atoms, 98 k-points, bands at 320 k-points): 3 s each on 16 vCPUs (AMD EPYC).", "BoltzTraP2, band interpolation and Boltzmann transport (8 atoms, 5 bands, 356 irreducible k-points): 8 s on 4 vCPUs (AMD EPYC).", "Together these used 3.8 vCPU-minutes."]}}